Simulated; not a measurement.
{"material": "amorphous SiO₂/largely crystalline HfO₂ with an oxide layer of 75% Ac and 25% Ga", "family": "dipole layers between amorphous silica and largely crystalline hafnia", "design": {"dopant": "Ac", "codopant": "Ga", "share": 25}, "added_cations_1e14_per_cm2": {"Ac": 5.44, "Ga": 1.81}, "method": "Learned potentials made this structure. NEP89 quenched the two films, and PET-MAD relaxed them, and then, with every mass set to 25 u, melted the middle of the stack at 5000 K, held it at 3200 K for 4.5 ps, cooled it to 1400 K in 9 ps and then to 100 K, and relaxed it. r²SCAN at 500 eV (PAW, Γ point, dipole correction) then relaxed it for up to 12 steps, towards 0.12 eV/Å. Atoms tagged 0 stayed where the potentials put them, and those tagged 2 moved as one body. The undoped stacks' and crystalline oxides' values were calculated beforehand in the DFT code, with the same PAW files. A threshold shift is the vacuum step of a blank, which is the same stack with a layer of HfO₂, less this stack's.", "check_against_measurements": "This method missed its check: for six elements, differences between mean shifts were 0.32 V off, where 0.25 was allowed and predicting no change gives 0.44. That supports a large change's direction, and not its size. The other quantities are unchecked. No measured shift was compared for Ac. No measured shift was compared for Ga.", "limits": "There is no silicon channel, gate metal or fixed charge, and the layer was put at the interface by hand. The potentials have no explicit long-range electrostatics. PET-MAD's energies favour large dipoles more than r²SCAN's do, so it probably exaggerates differences between layers. The slab's free faces can set its gap. The melt's height is fixed by an assumed volume for each oxide, which the added thickness mostly repeats.", "note": "This is one small glass. Its step scatters from glass to glass by 0.6 to 1.2 V, depending on the layer, so only the mean of many is a prediction. A state's shares are as the DFT code divides it among the atoms, and another division would give other shares.", "zero_of_the_shifts": "The blank only adds HfO₂ to HfO₂, which should shift nothing, yet its vacuum step lies 0.26 ± 0.05 V from that of the stack with no layer, for an unknown cause. So the zero of these shifts is unsure by about that much, and those from the blank were mostly more negative than the measured ones.", "threshold_shift_of_all_cells_V": {"mean": -0.491, "standard_error": 0.072, "cells": 126, "mean_from_the_stack_with_no_layer": -0.238}, "r2SCAN": {"vacuum_step_hafnia_less_silica_eV": -1.95, "slab_gap_eV": 3.74, "highest_filled_state_shares": {"O": 0.95, "Si": 0.03, "Hf": 0.0, "Ac": 0.02, "Ga": 0.0}, "lowest_empty_state_shares": {"O": 0.4, "Si": 0.0, "Hf": 0.59, "Ac": 0.0, "Ga": 0.0}, "threshold_shift_V": 0.779, "largest_force_left_eV_per_angstrom": 0.099, "dopants": {"Ac": {"effective_coordination_number": 5.52, "oxygen_bond_angstrom": 2.532, "share_of_its_oxygens_on_Si": 0.39, "share_of_its_oxygens_on_Hf": 0.48}, "Ga": {"effective_coordination_number": 3.97, "oxygen_bond_angstrom": 1.848, "share_of_its_oxygens_on_Si": 0.38, "share_of_its_oxygens_on_Hf": 0.38}}, "Si_O_Si_bridges": 43, "oxygens_on_one_Si": 10, "O_O_bonds": 0}, "structure_from_the_learned_potentials": {"cell_angstrom": [10.5, 10.5, 30.0], "elements": "O O O O O Si Si O O O O O O O Si O O Si O O O Si Si Si Si O O Si O O O Si O Si O O O O O O O Si O O O Si O Si O O Si Si O O Si O Si O O Si Si O O O Si O Si O O Si O Si Hf Hf Hf Hf Hf O O O O Hf O O Hf O Hf Hf Hf O O O O Hf O Hf O O O O O O O O O O O O O O O Hf Hf O Hf O Hf O O O Hf O Hf O O O O Hf O Hf O Hf Hf Hf O O O O O O O O O Hf O Ac O O Ac O O Ac O Ga O O Ac Ac Ac O O O O Ga", "tags": "11101111001111100001111010001011000001101101100001000001001011000110000121212121212221212211122211122221221121121221221211112211111121221221221111111111111111111111", "positions_angstrom": [[3.231, 8.781, 13.026], [1.993, 7.575, 10.631], [2.132, 4.647, 10.278], [6.349, 4.383, 5.962], [6.894, 9.044, 9.373], [6.24, 10.484, 15.541], [1.726, 4.427, 11.842], [7.117, 9.697, 14.408], [3.03, 7.819, 6.314], [0.044, 4.913, 8.693], [10.393, 0.419, 9.996], [7.866, 3.632, 12.471], [9.72, 8.316, 14.553], [6.158, 5.414, 11.858], [2.616, 10.103, 12.304], [4.617, 9.996, 6.483], [5.6, 1.878, 5.968], [1.66, 4.864, 8.749], [2.139, 3.711, 7.717], [2.165, 5.551, 12.926], [7.364, 7.921, 11.652], [6.401, 3.754, 11.753], [2.448, 8.767, 9.667], [7.954, 4.515, 6.226], [7.151, 6.379, 10.99], [3.749, 8.804, 8.663], [10.024, 2.492, 7.648], [2.183, 3.877, 6.096], [6.392, 3.127, 10.247], [4.959, 3.397, 8.042], [1.079, 10.057, 12.846], [9.101, 4.737, 12.288], [3.728, 3.622, 5.666], [8.817, 10.15, 6.363], [9.662, 0.844, 5.631], [1.021, 2.878, 5.5], [1.15, 9.013, 8.661], [5.134, 3.082, 12.533], [6.483, 6.488, 9.545], [2.187, 6.271, 8.154], [0.105, 4.275, 11.915], [3.844, 2.245, 11.896], [5.723, 0.973, 8.441], [9.373, 8.582, 10.217], [2.694, 10.031, 10.681], [6.803, 7.678, 8.513], [1.872, 5.429, 5.687], [10.202, 9.527, 9.145], [5.679, 7.827, 7.344], [3.603, 0.858, 12.672], [5.149, 3.364, 6.414], [10.038, 2.383, 6.02], [9.385, 9.998, 7.864], [8.171, 4.303, 7.842], [5.798, 0.552, 6.859], [4.094, 2.088, 10.296], [9.48, 3.697, 8.59], [8.848, 3.365, 5.48], [9.726, 1.634, 12.33], [4.233, 8.568, 7.149], [7.881, 9.179, 10.634], [9.152, 2.79, 9.96], [7.244, 10.468, 6.479], [8.555, 5.945, 5.71], [9.135, 7.288, 6.429], [2.518, 3.084, 12.274], [5.31, 2.359, 9.24], [8.223, 7.359, 7.788], [0.26, 7.228, 6.607], [1.817, 6.752, 6.642], [8.934, 8.699, 5.628], [9.361, 1.367, 10.822], [1.025, 1.288, 24.084], [5.128, 4.716, 20.437], [3.62, 3.038, 22.999], [10.407, 8.366, 20.088], [8.868, 6.538, 22.975], [3.748, 3.097, 20.875], [2.503, 4.787, 22.703], [6.587, 8.636, 19.593], [7.748, 4.789, 22.691], [2.55, 3.192, 19.026], [4.99, 3.042, 24.472], [7.432, 10.033, 24.509], [6.284, 1.287, 24.095], [9.139, 1.367, 18.716], [3.62, 6.54, 22.996], [7.672, 2.974, 19.306], [8.866, 10.038, 22.974], [2.177, 3.036, 24.52], [1.242, 7.663, 18.713], [4.823, 7.174, 14.498], [4.095, 6.507, 20.756], [6.285, 4.788, 24.092], [10.235, 3.038, 24.45], [1.029, 4.786, 24.085], [1.621, 5.108, 19.386], [4.059, 10.112, 20.863], [8.995, 2.629, 15.557], [5.03, 1.294, 22.513], [5.03, 8.288, 22.512], [7.434, 6.538, 24.506], [2.175, 6.539, 24.512], [3.77, 8.282, 18.64], [7.749, 8.288, 22.688], [10.277, 1.292, 22.494], [6.24, 3.051, 20.727], [9.043, 3.031, 20.88], [10.278, 8.292, 22.496], [6.79, 5.121, 19.355], [6.954, 3.345, 17.46], [6.286, 8.286, 24.09], [6.569, 5.431, 17.324], [7.433, 3.039, 24.508], [1.029, 8.289, 24.083], [2.166, 8.587, 15.796], [3.618, 10.041, 22.995], [4.989, 10.041, 24.467], [7.979, 6.601, 16.621], [2.174, 10.039, 24.516], [10.148, 2.31, 17.149], [9.646, 6.514, 20.621], [4.95, 1.41, 20.386], [6.675, 1.059, 19.419], [10.236, 6.539, 24.45], [4.989, 6.54, 24.472], [9.174, 5.791, 13.494], [4.828, 8.363, 20.306], [7.082, 10.195, 16.934], [2.955, 6.393, 18.277], [6.312, 4.642, 15.324], [10.366, 4.65, 20.24], [8.866, 3.039, 22.976], [10.322, 1.137, 20.443], [2.502, 1.291, 22.7], [10.277, 4.787, 22.498], [9.466, 4.017, 18.525], [2.504, 8.292, 22.702], [5.028, 4.793, 22.513], [1.03, 10.197, 19.866], [10.233, 10.044, 24.449], [7.748, 1.288, 22.697], [9.027, 9.999, 20.767], [7.778, 9.949, 18.752], [9.339, 8.682, 18.442], [7.331, 7.282, 14.379], [1.567, 2.777, 17.345], [4.803, 6.241, 17.11], [9.598, 0.277, 14.229], [4.03, 4.556, 18.741], [0.205, 0.538, 16.47], [0.768, 7.562, 12.589], [6.226, 1.559, 15.156], [7.17, 3.005, 15.621], [1.019, 2.742, 20.242], [3.704, 1.498, 18.803], [2.424, 10.135, 17.626], [3.832, 5.207, 14.957], [10.45, 7.269, 16.584], [2.107, 5.885, 16.585], [8.593, 5.645, 10.979], [8.025, 0.233, 11.03], [4.691, 9.954, 15.716], [3.737, 8.642, 14.796]]}, "structure_after_r2SCAN": {"cell_angstrom": [10.5, 10.5, 30.0], "elements": "O O O O O Si Si O O O O O O O Si O O Si O O O Si Si Si Si O O Si O O O Si O Si O O O O O O O Si O O O Si O Si O O Si Si O O Si O Si O O Si Si O O O Si O Si O O Si O Si Hf Hf Hf Hf Hf O O O O Hf O O Hf O Hf Hf Hf O O O O Hf O Hf O O O O O O O O O O O O O O O Hf Hf O Hf O Hf O O O Hf O Hf O O O O Hf O Hf O Hf Hf Hf O O O O O O O O O Hf O Ac O O Ac O O Ac O Ga O O Ac Ac Ac O O O O Ga", "tags": "11101111001111100001111010001011000001101101100001000001001011000110000121212121212221212211122211122221221121121221221211112211111121221221221111111111111111111111", "positions_angstrom": [[3.395, 8.746, 12.914], [2.044, 7.572, 10.604], [2.193, 4.616, 10.249], [6.349, 4.383, 5.962], [6.9, 9.045, 9.367], [6.467, 10.432, 15.383], [1.781, 4.356, 11.803], [7.289, 9.68, 14.209], [3.03, 7.819, 6.314], [0.044, 4.913, 8.693], [10.415, 0.427, 9.964], [7.91, 3.597, 12.433], [9.89, 8.249, 14.509], [6.189, 5.38, 11.834], [2.737, 10.074, 12.263], [4.617, 9.996, 6.483], [5.6, 1.878, 5.968], [1.66, 4.864, 8.749], [2.139, 3.711, 7.717], [2.268, 5.433, 12.91], [7.388, 7.884, 11.616], [6.445, 3.732, 11.727], [2.455, 8.781, 9.657], [7.954, 4.515, 6.226], [7.169, 6.35, 10.957], [3.749, 8.804, 8.663], [10.024, 2.492, 7.648], [2.183, 3.877, 6.096], [6.419, 3.101, 10.227], [4.959, 3.397, 8.042], [1.222, 10.028, 12.833], [9.157, 4.692, 12.21], [3.728, 3.622, 5.666], [8.817, 10.15, 6.363], [9.662, 0.844, 5.631], [1.021, 2.878, 5.5], [1.15, 9.013, 8.661], [5.159, 3.086, 12.518], [6.478, 6.474, 9.524], [2.187, 6.271, 8.154], [0.162, 4.247, 11.816], [3.891, 2.21, 11.874], [5.723, 0.973, 8.441], [9.38, 8.578, 10.201], [2.74, 10.057, 10.64], [6.803, 7.678, 8.513], [1.872, 5.429, 5.687], [10.202, 9.527, 9.145], [5.679, 7.827, 7.344], [3.73, 0.822, 12.66], [5.149, 3.364, 6.414], [10.038, 2.383, 6.02], [9.385, 9.998, 7.864], [8.171, 4.303, 7.842], [5.798, 0.552, 6.859], [4.115, 2.078, 10.278], [9.48, 3.697, 8.59], [8.848, 3.365, 5.48], [9.803, 1.659, 12.279], [4.233, 8.568, 7.149], [7.894, 9.167, 10.628], [9.145, 2.786, 9.941], [7.244, 10.468, 6.479], [8.555, 5.945, 5.71], [9.135, 7.288, 6.429], [2.522, 2.982, 12.231], [5.325, 2.358, 9.231], [8.223, 7.359, 7.788], [0.26, 7.228, 6.607], [1.817, 6.752, 6.642], [8.934, 8.699, 5.628], [9.386, 1.362, 10.798], [1.498, 1.165, 23.917], [5.535, 4.599, 20.259], [4.093, 2.915, 22.832], [10.79, 8.259, 19.915], [9.341, 6.415, 22.809], [4.173, 2.972, 20.715], [2.976, 4.664, 22.537], [6.963, 8.567, 19.388], [8.221, 4.666, 22.525], [2.983, 3.064, 18.847], [5.464, 2.919, 24.306], [7.906, 9.909, 24.342], [6.758, 1.163, 23.929], [9.539, 1.282, 18.549], [4.094, 6.417, 22.83], [8.085, 2.89, 19.157], [9.339, 9.915, 22.808], [2.65, 2.912, 24.354], [1.587, 7.498, 18.59], [5.034, 7.071, 14.314], [4.532, 6.391, 20.614], [6.758, 4.665, 23.926], [10.708, 2.914, 24.284], [1.502, 4.662, 23.919], [2.087, 4.97, 19.297], [4.504, 10.002, 20.721], [9.314, 2.578, 15.455], [5.503, 1.171, 22.347], [5.503, 8.165, 22.346], [7.907, 6.415, 24.34], [2.649, 6.415, 24.346], [4.1, 8.203, 18.522], [8.222, 8.164, 22.522], [10.75, 1.168, 22.328], [6.653, 2.939, 20.568], [9.481, 2.918, 20.727], [10.751, 8.169, 22.329], [7.188, 5.029, 19.228], [7.319, 3.24, 17.353], [6.76, 8.162, 23.924], [6.836, 5.324, 17.199], [7.906, 2.916, 24.342], [1.502, 8.166, 23.917], [2.461, 8.389, 15.678], [4.091, 9.918, 22.829], [5.462, 9.918, 24.301], [8.247, 6.491, 16.57], [2.648, 9.916, 24.35], [10.542, 2.251, 16.989], [10.055, 6.389, 20.512], [5.379, 1.292, 20.206], [7.106, 0.962, 19.259], [10.709, 6.416, 24.284], [5.462, 6.416, 24.306], [9.288, 5.727, 13.419], [5.217, 8.256, 20.114], [7.375, 10.101, 16.742], [3.317, 6.289, 18.106], [6.588, 4.55, 15.239], [10.815, 4.537, 20.084], [9.339, 2.916, 22.809], [10.728, 1.017, 20.258], [2.975, 1.167, 22.534], [10.75, 4.663, 22.331], [9.897, 3.936, 18.383], [2.977, 8.169, 22.536], [5.501, 4.67, 22.346], [1.418, 10.073, 19.686], [10.706, 9.921, 24.283], [8.222, 1.164, 22.531], [9.441, 9.898, 20.631], [8.146, 9.86, 18.522], [9.707, 8.585, 18.291], [7.523, 7.244, 14.332], [1.985, 2.652, 17.187], [5.113, 6.224, 16.969], [9.743, 0.235, 14.163], [4.471, 4.429, 18.546], [0.538, 0.479, 16.352], [0.92, 7.5, 12.634], [6.456, 1.525, 15.096], [7.485, 2.936, 15.507], [1.448, 2.6, 20.064], [4.138, 1.382, 18.634], [2.779, 10.062, 17.39], [4.087, 5.052, 14.768], [10.725, 7.108, 16.468], [2.415, 5.684, 16.487], [8.599, 5.591, 10.914], [8.058, 0.224, 11.017], [4.927, 9.877, 15.58], [3.991, 8.53, 14.64]]}, "run_times": ["melt and quench of 2 cells with the learned potential PET-MAD, 64 runs (164 atoms): 3,773 to 7,438 s each on 4 vCPUs (AMD EPYC).", "r²SCAN relaxation, 128 runs (164 atoms): 340 to 8,489 s each on 16 vCPUs (AMD EPYC, Intel Xeon).", "HSE06 single point, 4 runs (164 atoms): 819 to 1,460 s each on 16 vCPUs (AMD EPYC)."]}